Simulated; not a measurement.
{"formula": "SiS2", "space_group": "Ibam", "property": "relaxed structure and ground state", "method": {"name": "PBE0", "program": "dft", "in_general": "The crystal is relaxed with density functional theory in a plane-wave PAW code, using PBE0, a hybrid functional with a quarter of exact exchange, with spin. DFT starts from a learned potential's guess (PET-MAD or PET-OMat) where that lies near the starting structure, and from the starting structure too where the guess goes far. A few collinear magnetic orders are tried wherever a moment survives, and the relaxation keeps the starting symmetry unless such an order lowers it. All this is at 0 K, for perfectly ordered crystals, without zero-point energy, spin–orbit coupling, a Hubbard U or long-range dispersion forces. Here r²SCAN relaxes each crystal first and searches its magnetic orders. PBE0 then relaxes it again on a coarser k-mesh, and its energy is corrected to the usual mesh by the change that r²SCAN shows between the two. In HSE06, where we tested it, that leaves an error of about 2 meV per atom in an insulator, and up to 20 in a metal. Where both functionals give a crystal no moments and a gap of over 0.15 eV, and r²SCAN shows that the coarser mesh displaces its structure, that is corrected in the same way."}, "caution": "Some of these results are doubtful; see the notes after them.", "structure": {"cell": {"a": 6.277, "b": 10.973, "c": 5.558}, "sites": [["Si", "4a", 0, 0, 0.25], ["S", "8j", 0.1821, 0.1039, 0]], "relaxed_in": "PBE0", "starting_structure": "a measured one from the Crystallography Open Database", "before_relaxation": {"space_group": "Ibam", "cell": {"a": 5.6, "b": 9.55, "c": 5.53}, "sites": [["Si", "4a", 0, 0, 0.25], ["S", "8j", 0.208, 0.119, 0]]}}, "values": {"volume_Å3_per_atom": 31.9, "density_g_per_cm3": 1.6, "formation_energy_eV_per_atom": -0.765, "band_gap_eV": 5.01, "least_direct_gap_eV": 5.43, "magnetic_order": "none"}, "measured": ["Measured at an unlisted temperature: a = 5.600 Å, b = 9.550 Å and c = 5.530 Å (Zintl and Loosen, Zeitschrift für Physikalische Chemie, 1935; COD 1010272). Cells that old were often given in kX units, and so may be 0.2% too short. The relaxed volume is 29.4% larger. In the measured cell, the relaxed fractional coordinates put every atom within 0.21 Å of its measured place."], "notes_on_the_results": {"notes": ["Relaxed SiS₂: space group Ibam, 6 atoms in the primitive cell, 31.90 Å³ per atom, 1.60 g/cm³", "Neighbours: Si has 4 S at 2.13 Å [SiS₄ tetrahedron, angles 99 to 115°]. S has 2 Si at 2.13 Å (81° apart). The shortest Si–Si distance is 2.78 Å.", "The strongest bonds, judged by their lengths, form chains, and the shortest contact between those is S–S at 4.33 Å.", "Formation energy: −0.765 eV per atom, from Si (space group Fd-3m) and orthorhombic S₈ (space group Fddd).", "Magnetism: no moments.", "r²SCAN had relaxed the crystal to 26.55 Å³ per atom.", "Band gap (PBE0): 5.01 eV, indirect, from a point near k = (0.54, 0, 0) to a point near k = (0, 1, 0.32). The least direct gap is 5.43 eV, at a point near k = (0.01, 1, 0.14). On this structure r²SCAN's gap is 3.55 eV, and its least direct gap is 3.93 eV. Here k is in the reciprocal axes of the conventional cell."], "on_the_method": {"caveats": ["Its layers, chains or molecules are all but unbound in this functional, so its volume probably depends on where the relaxation stopped."]}}, "run_times": {"this_calculation": ["r²SCAN single point, 3 runs (6 atoms): from 2 s (16 k-points) to 4 s (240 k-points) on 4 vCPUs (AMD EPYC), summing to 10 s.", "r²SCAN relaxation, 2 runs (6 atoms): 5 s (245 k-points, 2 steps) and 6 s (72 k-points, 7 steps) on 4 vCPUs (AMD EPYC).", "PBE0 relaxation, 2 runs (6 atoms): 8 s (16 k-points, 2 steps) and 34 s (3×3×3 k-mesh, 11 steps) on 16 vCPUs.", "r²SCAN single point with band energies, 3 runs (6 atoms, 72 k-points): from 4 s (bands at 25 k-points) to 5 s (bands at 41 k-points) on 4 vCPUs (AMD EPYC), summing to 14 s.", "PBE0 single point with band energies (6 atoms, 32 k-points, bands at 4 k-points): 10 s on 16 vCPUs (Intel Xeon).", "Together these used 16 vCPU-minutes."]}}